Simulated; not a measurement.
{"formula": "Ga2TeSe2", "space_group": "Cc", "property": "electric field gradients and quadrupole couplings", "method": {"name": "r²SCAN+rVV10", "program": "dft", "known_error": "In our tests on 74 crystals, 83 quadrupole couplings of various elements lay typically 10% from the measured ones, and within 25% four times in five, though small ones can be far off."}, "notes": ["The gradients are for atoms at rest. Vzz is the tensor's principal value of largest size. A coupling is the size of eQVzz/h, for the isotope's tabulated quadrupole moment Q (Stone, IAEA, INDC(NDS)-0833, 2021). A site's number counts its element's sites in the structure's order.", "Spin–orbit coupling is left out, which can move the gradients at and beside Te. In our tests it moved some heavy elements' by next to nothing, and Bi's in Bi₂Se₃ by over half.", "The remaining notes are on the crystal's structure and ground state.", "The gap in r²SCAN+rVV10 is typically 20 to 30% too narrow, by our tests.", "With spin–orbit coupling a gap in r²SCAN+rVV10 is usually too narrow, so it needn't be nearer the real one than the gap without."], "caution": "The crystal's structure or ground state is in some doubt; see the notes after the results.", "values": {"sites": {"Ga1": {"Vzz_1e21_V_per_m2": -4.7, "asymmetry": 0.51, "Vzz_axis": "towards a neighbouring Se", "isotope": "69Ga", "quadrupole_coupling_size_MHz": 19.4, "highest_NQR_line_MHz": 10.1}, "Ga2": {"Vzz_1e21_V_per_m2": -5.15, "asymmetry": 0.39, "Vzz_axis": "towards a neighbouring Se", "isotope": "69Ga", "quadrupole_coupling_size_MHz": 21.3, "highest_NQR_line_MHz": 10.9}, "Te": {"Vzz_1e21_V_per_m2": -23.7, "asymmetry": 0.41}, "Se1": {"Vzz_1e21_V_per_m2": -20.3, "asymmetry": 0.14}, "Se2": {"Vzz_1e21_V_per_m2": -33.0, "asymmetry": 0.46}}}, "structure": {"cell": {"a": 12.105, "b": 6.784, "c": 7.594, "beta": 120.13}, "sites": [["Ga", "4a", 0, 0.0674, 0], ["Ga", "4a", 0.1502, 0.4066, 0.4841], ["Te", "4a", 0.3552, 0.3719, 0.1041], ["Se", "4a", 0.022, 0.4149, 0.1091], ["Se", "4a", 0.1988, 0.0887, 0.6223]], "relaxed_in": "r²SCAN+rVV10", "starting_structure": "a calculated one from the Open Quantum Materials Database"}, "ground_state": {"method": "r²SCAN+rVV10", "program": "dft", "energy_above_hull_meV_per_atom": 29, "magnetic_order": "none"}, "notes_on_the_results": {"notes": ["By Löwdin's projections, Ga1's p orbital along the axis of Vzz holds 0.62 electrons, and the two across it 0.59 each on average; Ga2's p orbital along the axis of Vzz holds 0.60 electrons, and the two across it 0.58 each on average. These counts move charge from anions to cations, so they compare only between sites with like neighbours, and to about 0.03 electron. In our tests an imbalance of under 0.2 electron followed the gradient poorly.", "The remaining notes are on the crystal's structure and ground state.", "The crystal lies 29 meV per atom above another structure of this formula, one from the Materials Project in space group I4_1md."]}, "run_times": {"this_property": ["r²SCAN+rVV10 single point with electric field gradients (10 atoms, 144 k-points): 14 s on 16 vCPUs (AMD EPYC).", "r²SCAN+rVV10 single point (10 atoms, 144 k-points): 19 s on 16 vCPUs (AMD EPYC).", "Together these used 8.8 vCPU-minutes."]}}